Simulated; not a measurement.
{"defect": "Zn in place of Si", "place": "0.8 Å into the amorphous SiO₂ from interface 2, amorphous InGaZnO₄ over amorphous SiO₂", "stack": "amorphous SiO₂ on amorphous InGaZnO₄", "series": ["Zn on the Si site of amorphous SiO₂ in a stack of amorphous SiO₂ on amorphous InGaZnO₄, by its depth at interface 2, amorphous InGaZnO₄ over amorphous SiO₂"], "model": "The clean cell has 245 atoms and is 11.0 × 11.0 Å in the plane. It repeats 14 Å of amorphous InGaZnO₄ and 12 Å of amorphous SiO₂, with no vacuum. The periodic stack has 14 Å of amorphous InGaZnO₄ and 12 Å of amorphous SiO₂, with two abrupt interfaces and no hydrogen. Both glasses were melted and quenched together, with walls to keep their cations from mixing, on the learned potential NEP89, and then annealed on the learned potential PET-MAD, while a restraint kept the layers from polarising along the normal. This one was chosen from 8 that r²SCAN relaxed, by their energies, gaps, built-in fields and odd coordinations. r²SCAN aged it by keeping whichever of 644 local disturbances lowered it, and relaxed its atoms and its period at a fixed area. The disorder of so small a cell leaves a built-in field of about 0.6 V/nm in the amorphous SiO₂, in r²SCAN. It is one model of many possible local structures.", "method": "Plane-wave PAW DFT in our DFT code, with waves that fade out about a cutoff of 510 eV and end at 561, the one k-point (¼, ¼, ¼) and 0.01 eV of Gaussian smearing. The meta-GGA r²SCAN and the screened hybrid HSE06 each relaxed all the atoms, at a fixed lattice. The learned potential PET-MAD, which knows no charge, relaxed 48 starts near this site and proposed 23 forms. Rough neutral single points, and then the relaxed states' orbitals, suggested which charges could be stable with the Fermi level between about -1.1 and 4.2 eV on HSE06's scale below. No charge past ±4 was tried, nor past ±2 in a cell that differs from the clean one only by an O atom or an added H. r²SCAN relaxed the likeliest forms, and some that were built by rule, with the charge +4, +3, +2, +1, 0, −1 or −2. In each charge that it held, it also relaxed any new form among the lowest two that another learned potential found from those forms and 32 or more distortions. That search had two rounds, whose starts and forms are counted together, repeats included. The second had more and other distortions, and handed up to twice as many forms to r²SCAN. HSE06 relaxed the lowest of them and further starts, with the charge 0, −1 or −2. Each charge's lowest state was then solved again, in every functional, with a free spin and a search for lower electronic states. A charge counts only if it stays at the defect. Its periodic images are removed by this study's own solution of Komsa and Pasquarello's model, with a Gaussian charge and a fitted dipole between layers of calculated permittivity, lined up at the far atoms. As a check, HSE06 relaxed each state again in a cell of twice the area, without that search. A layer's band edges are calculated apart, in the same functional on a k-mesh, and lined up by the potential at its inner atoms. They are the bulk material's, and lack a thin layer's confinement, though a monolayer's are those of the lone sheet. A crystal's have r²SCAN's shift from spin–orbit coupling, which nothing else has, and a glass's lie in the tails of its bands. No energy has vibrations or temperature.", "known_errors": "Against 10 measured levels of dangling bonds at Si and SiC under SiO₂, HSE06 was 0.58 eV off on average (28% of the gap). That failed our check, as it did no better between like cases than predicting no change. On Si its +1/0 levels were on average 0.31 eV too low (28%), and its 0/−1 levels 0.13 eV too high (12%). On SiC those of a C adatom over a second-layer C, which may not be the measured centre, were 2.01 eV too high (62%). Against 46 measured levels of main-group defects in bulk crystals, placed in the middle of such stacks' channels, HSE06 gave a value for 43, and was 0.13 eV off on average (7% of the gap). That missed our marks, but beat predicting no change between like cases. Against 24 measured levels of transition metals placed likewise, HSE06 was 0.18 eV off on average (13% of the gap). That passed our check. Against 9 measured levels in insulators, which are less surely assigned, HSE06 gave a value for 7, and was 0.54 eV off on average (8% of the insulator's calculated gap), mostly too low. That missed our marks, but beat predicting no change between like cases. Against 36 measured valence offsets at insulators, HSE06 was 0.73 eV off on average (36% of their size), mostly too low. That missed our marks, but beat predicting no change between like cases. HSE06's isotropic hyperfine couplings were a median of 22% from 9 measured ones. That missed our marks, but beat predicting no change between like cases. This stack's HSE06 barrier for holes from amorphous InGaZnO₄ into amorphous SiO₂, as a mean over its interfaces, is 0.81 eV (51%) under one laboratory's measurement. A 4×4 k-mesh moved r²SCAN's formation energies of seven defects by up to 0.03 eV (about 1%) in a stack on Si that is 12 Å wide, and a Si vacancy's by 0.18 eV (about 5%) in one of 11 Å. The search for forms had one round unless the method says two, and it can miss a lower one, above all in a glass. After one round, a harder search put some charge over 0.1 eV lower in r²SCAN in 18 of 70 random defects, by 0.55 eV on average (19% of those formation energies) and up to 1.3. After two, a third round did so in 8 of 50 others, by 0.47 eV on average (23% of those formation energies) and up to 1.0. A state with fewer than two unpaired electrons had our DFT code's light search for lower electronic states, and its standard one lowered none of 180 such states. In 139 defects, VASP's r²SCAN levels on the same structures differed by 0.02 eV on average (0.8% of the first layer's HSE06 gap).", "notes": ["In HSE06 these atoms have left their sites in the clean stack, by up to 1.6 Å: in charge 0, −1 and −2, O90. The energies and levels of such a charge include that rearrangement.", "In HSE06's charge 0 the stack's own anions have bonded to each other (O99–O222), which takes two holes. A level that makes such a bond may be the stack's own, and the search reaches it beside only some defects.", "A cell of twice the area moves HSE06's energy of charge 0 by +0.18 eV and −2 by -0.15 eV, so the values aren't converged to better than that.", "In a cell of twice the area, charge −1 and −2 relaxed to other bonds, which is part of its change there.", "The defect may have further levels in its own layer's wider gap, since a charge whose orbital lies in the bands of amorphous InGaZnO₄ can't be kept on it here."], "conventions": "Edges, levels and orbitals count from each functional's own valence edge of amorphous InGaZnO₄, where that layer comes nearest to the defect. A formation energy has the Fermi level there, and exchanges atoms with hcp Zn and Si. A solid element has its r²SCAN structure, a dense k-mesh, and no spin unless it's Cr, Mn, Fe, Co or Ni. A hybrid's energy for a metal is a doubtful zero, as the program often warned there of an unstable state, and its search lowered Co and Ni by 0.1 to 0.3 eV an atom. Atoms keep their numbers in the clean stack. The near atoms' places count from the defect's centre, with z across the layers. Each is at its periodic image nearest that, so a bond may cross the cell's edge. An IAO charge is an atom's charge in our DFT code's intrinsic atomic orbitals. A distortion includes any shift of whole layers against each other, which so small a cell can exaggerate.", "the_site_in_the_clean_stack_in_HSE06": {"atoms": [{"atom": "Si152", "bonds_angstrom": ["O 1.624", "O 1.625", "O 1.642", "O 1.652"], "bond_angles_degrees": [105.4, 106.5, 108.9, 109.9, 110.1, 115.9], "iao_charge": 1.81}]}, "band_edges_eV": {"HSE06": {"amorphous InGaZnO₄": {"valence": 0.0, "conduction": 2.62}, "amorphous SiO₂": {"valence": -1.1, "conduction": 6.37}}, "HISS": {"amorphous InGaZnO₄": {"valence": 0.0, "conduction": 3.55}, "amorphous SiO₂": {"valence": -1.26, "conduction": 7.28}}, "TASK": {"amorphous InGaZnO₄": {"valence": 0.0, "conduction": 2.47}, "amorphous SiO₂": {"valence": -1.32, "conduction": 7.18}}, "r²SCAN": {"amorphous InGaZnO₄": {"valence": 0.0, "conduction": 1.51}, "amorphous SiO₂": {"valence": -1.11, "conduction": 5.25}}}, "lowest held charges as the Fermi level rises through the gap of amorphous InGaZnO₄": {"HSE06": ["0", "−2"], "HISS": ["0", "−2"], "TASK": ["0", "−1", "−2"], "r²SCAN": ["0", "−1", "−2"]}, "charge_transition_levels": [{"charges": "0/−1", "eV": {"HSE06": 1.84, "HISS": 2.48, "TASK": 0.46, "r²SCAN": 0.66}, "against amorphous InGaZnO₄": {"in the gap": ["HSE06", "HISS", "TASK", "r²SCAN"]}, "in_HSE06": {"both_charges_can_be_the_lowest": false, "mass_weighted_distortion_angstrom_root_u": 24.0, "note": "The two charges differ in their bonds, so the distortion and any relaxation energy include that rebonding, which may have a barrier.", "from the edges of amorphous InGaZnO₄, eV": {"over_valence": 1.84, "under_conduction": 0.78}, "from the edges of amorphous SiO₂, eV": {"over_valence": 2.95, "under_conduction": 4.53}, "eV in a cell of twice the area": 1.58}}, {"charges": "0/−2", "eV": {"HSE06": 1.74, "HISS": 2.34, "TASK": 0.59, "r²SCAN": 0.81}, "against amorphous InGaZnO₄": {"in the gap": ["HSE06", "HISS", "TASK", "r²SCAN"]}, "in_HSE06": {"both_charges_can_be_the_lowest": true, "mass_weighted_distortion_angstrom_root_u": 25.3, "note": "The two charges differ in their bonds, so the distortion and any relaxation energy include that rebonding, which may have a barrier.", "from the edges of amorphous InGaZnO₄, eV": {"over_valence": 1.74, "under_conduction": 0.88}, "from the edges of amorphous SiO₂, eV": {"over_valence": 2.85, "under_conduction": 4.62}, "eV in a cell of twice the area": 1.58}}, {"charges": "−1/−2", "eV": {"HSE06": 1.64, "HISS": 2.19, "TASK": 0.71, "r²SCAN": 0.95}, "against amorphous InGaZnO₄": {"in the gap": ["HSE06", "HISS", "TASK", "r²SCAN"]}, "in_HSE06": {"both_charges_can_be_the_lowest": false, "mass_weighted_distortion_angstrom_root_u": 6.1, "note": "The two charges differ in their bonds, so the distortion and any relaxation energy include that rebonding, which may have a barrier.", "from the edges of amorphous InGaZnO₄, eV": {"over_valence": 1.64, "under_conduction": 0.98}, "from the edges of amorphous SiO₂, eV": {"over_valence": 2.75, "under_conduction": 4.72}, "at the fixed atoms of charge −1": {"vertical_level_eV": 3.19, "relaxation_energy_eV": 1.54}, "at the fixed atoms of charge −2": {"vertical_level_eV": 0.49, "relaxation_energy_eV": 1.15}, "eV in a cell of twice the area": 1.57}}], "U = E(q+1) + E(q−1) − 2E(q), in eV, by q": {"−1": {"HSE06": -0.2, "HISS": -0.29, "TASK": 0.26, "r²SCAN": 0.29}}, "charge_states": [{"charge": "0", "formation_energy_eV": {"HSE06": 7.11, "HISS": 7.32, "r²SCAN": 7.23}, "in_HSE06": {"net_spin_moment_mu_B": 0, "atoms": [{"atom": "Zn246", "bonds_angstrom": {"O118": 1.903, "O90": 1.955, "O222": 2.03, "O217": 2.06}, "bond_angles_degrees": [89.4, 96.6, 102.9, 103.8, 107.6, 145.7], "iao_charge": 1.55}, {"atom": "Ga17", "bonds_angstrom": {"O108": 1.817, "O189": 1.819, "O140": 1.821, "O114": 1.889}, "bond_angles_degrees": [95.1, 97.0, 112.9, 113.8, 116.3, 118.0], "iao_charge": 1.07, "iao_charge_in_the_clean_stack": 1.08}, {"atom": "O181", "bonds_angstrom": {"Ga2": 1.924, "Zn55": 1.948, "Zn57": 1.979, "Zn59": 2.107}, "bond_angles_degrees": [87.5, 94.2, 111.4, 115.8, 116.4, 122.3], "iao_charge": -1.18, "iao_charge_in_the_clean_stack": -1.08}, {"atom": "In21", "bonds_angstrom": {"O75": 2.01, "O228": 2.07, "O138": 2.072, "O199": 2.083}, "bond_angles_degrees": [93.2, 98.8, 103.1, 110.3, 124.4, 128.7], "iao_charge": 1.3, "iao_charge_in_the_clean_stack": 1.28}, {"atom": "O71", "bonds_angstrom": {"Si154": 1.57, "Zn42": 1.881}, "bond_angles_degrees": [127.0], "iao_charge": -1.09, "iao_charge_in_the_clean_stack": -1.02}, {"atom": "In39", "bonds_angstrom": {"O117": 2.075, "O180": 2.096, "O228": 2.101, "O217": 2.19, "O92": 2.215}, "iao_charge": 1.28, "iao_charge_in_the_clean_stack": 1.26}, {"atom": "O90", "bonds_angstrom": {"Si155": 1.578, "Zn246": 1.955}, "bond_angles_degrees": [108.3], "iao_charge": -1.08, "iao_charge_in_the_clean_stack": -0.99}, {"atom": "Zn51", "bonds_angstrom": {"O122": 1.995, "O201": 2.009, "O213": 2.034, "O187": 2.044}, "bond_angles_degrees": [83.3, 84.9, 85.8, 96.1, 116.7, 144.4], "iao_charge": 1.54, "iao_charge_in_the_clean_stack": 1.51}], "new_bonds_angstrom": {"In39–O217": 2.19, "Zn51–O213": 2.03, "Zn55–O189": 2.17, "Zn59–O181": 2.11, "O90–Zn246": 1.95, "O99–O222": 1.46, "O118–Zn246": 1.9, "O217–Zn246": 2.06, "O222–Zn246": 2.03}, "broken_bonds_angstrom": {"Ga17–O181": 2.88, "In21–O71": 3.34, "In39–O90": 3.19, "Zn51–O106": 3.15, "Zn59–O90": 3.7, "Zn59–O222": 3.36}, "largest_move_of_a_host_atom_angstrom": {"within 5 Å": 1.3, "beyond": 0.69}, "included_correction_for_periodic_images_eV": -0.01, "near_atoms_angstrom": {"Zn246": [0.0, 0.0, 0.0], "O118": [0.17, -1.72, -0.8], "O90": [1.44, -0.21, 1.31], "O222": [-1.67, -0.02, 1.15], "O217": [0.47, 2.0, -0.15], "O99": [-2.56, -0.37, 0.05], "Si155": [2.81, 0.06, 0.58], "Si153": [0.29, -2.97, 0.13], "O132": [2.81, -0.02, -1.03], "Si160": [0.1, 2.82, -1.52], "O126": [-0.7, 1.87, -2.56], "O213": [-0.37, -2.82, 1.64], "In29": [-1.31, -1.43, 2.85], "Si154": [-3.39, 0.96, -0.57], "O71": [-2.71, 2.33, -0.21], "In39": [1.76, 2.96, 1.33], "O228": [3.3, 1.59, 0.97], "Zn59": [-0.51, 1.8, 3.72], "O117": [1.19, 2.73, 3.32], "Zn42": [-2.8, 3.24, 1.44], "Zn51": [0.9, -3.83, 2.86], "O122": [0.23, -2.55, 4.23], "O180": [1.01, 4.8, 0.66], "O138": [-4.91, 0.89, 0.08], "O187": [2.72, -2.97, 3.21], "In21": [5.03, 2.62, 0.48], "O92": [3.46, 4.35, 1.59], "O199": [4.36, 4.07, -0.85], "O75": [-4.72, 3.44, 1.83], "O181": [-0.65, 3.12, 5.36], "O201": [-0.47, -5.11, 3.59], "Zn57": [0.53, 4.49, 4.54], "Zn55": [-2.55, 3.27, 4.97], "Ga2": [0.0, 2.31, 6.98], "O140": [-0.68, -4.64, 6.47], "O189": [-2.96, 4.3, 6.84], "O108": [-0.23, 3.74, 8.09], "Ga17": [-1.38, 4.99, 7.44], "O114": [-1.56, -5.02, 9.03]}}, "change of HSE06's formation energy in a cell of twice the area, eV": 0.18, "higher_forms_without_the_electronic_search": {"r²SCAN": [{"eV_higher": 0.19, "net_spin_moment_mu_B": 0, "new_bonds_angstrom": {"In39–O217": 2.27, "Zn55–O189": 2.17, "Zn59–O181": 2.14, "O90–Zn246": 2.0, "O99–O222": 1.51, "O99–Zn246": 2.29, "O118–Zn246": 1.89, "O217–Zn246": 1.98, "O222–Zn246": 2.12}, "broken_bonds_angstrom": {"Ga17–O181": 2.91, "Zn59–O90": 3.35, "Zn59–O222": 3.23}}, {"eV_higher": 0.46, "net_spin_moment_mu_B": 0, "new_bonds_angstrom": {"In39–O217": 2.21, "Zn51–O103": 2.27, "Zn51–O213": 2.09, "Zn55–O189": 2.16, "Zn59–O181": 2.09, "O90–Zn246": 1.95, "O99–O222": 1.48, "O118–Zn246": 1.9, "O217–Zn246": 2.05, "O222–Zn246": 2.02}, "broken_bonds_angstrom": {"Ga17–O181": 2.87, "In39–O90": 3.23, "Zn51–O106": 3.2, "Zn59–O90": 3.87, "Zn59–O222": 3.87}}, {"eV_higher": 0.56, "net_spin_moment_mu_B": 0, "new_bonds_angstrom": {"Ga8–O211": 2.06, "In21–O92": 2.3, "In23–O185": 2.29, "In39–O217": 2.16, "Zn43–O228": 2.09, "Zn51–O103": 2.11, "Zn59–O181": 2.09, "O71–Zn246": 2.04, "O90–Zn246": 1.96, "O99–O222": 1.51, "O118–Si155": 1.64, "O217–Zn246": 1.95, "O222–Zn246": 2.02}, "broken_bonds_angstrom": {"Ga17–O181": 2.9, "In21–O71": 3.77, "In39–O90": 2.79, "Zn59–O90": 3.21, "Zn59–O222": 3.54, "Si155–O228": 2.86}}, {"eV_higher": 0.64, "net_spin_moment_mu_B": 0, "new_bonds_angstrom": {"In39–O217": 2.21, "Zn51–O213": 2.23, "O90–Zn246": 2.07, "O99–Zn246": 1.97, "O118–Zn246": 2.04, "O217–Zn246": 2.08, "O222–Zn246": 1.93}, "broken_bonds_angstrom": {"In21–O71": 3.33, "In39–O90": 3.5, "Zn59–O90": 3.52}}, {"eV_higher": 1.07, "net_spin_moment_mu_B": 0, "new_bonds_angstrom": {"In39–O217": 2.2, "Zn51–O213": 2.07, "O90–Zn246": 1.94, "O99–Zn246": 1.91, "O118–Zn246": 1.94, "O217–Zn246": 2.22, "O222–Zn246": 1.93}, "broken_bonds_angstrom": {"In21–O71": 3.21, "In39–O90": 3.26, "Zn51–O106": 2.85, "Zn59–O90": 3.22}}, {"eV_higher": 1.22, "net_spin_moment_mu_B": 0, "new_bonds_angstrom": {"In39–O217": 2.31, "Zn51–O103": 2.27, "O90–Zn246": 2.11, "O99–Zn246": 1.93, "O118–Zn246": 1.95, "O217–Zn246": 2.04, "O222–Zn246": 1.93}, "broken_bonds_angstrom": {"Zn59–O90": 2.76}}, {"eV_higher": 1.36, "net_spin_moment_mu_B": 0, "new_bonds_angstrom": {"Zn51–O103": 2.23, "O99–Zn246": 1.87, "O118–Zn246": 1.9, "O217–Zn246": 1.9, "O222–Zn246": 1.91}}, {"eV_higher": 1.48, "net_spin_moment_mu_B": 0, "new_bonds_angstrom": {"Ga10–O218": 2.25, "Zn43–O99": 2.06, "Zn51–O103": 2.3, "O99–Zn246": 1.99, "O118–Zn246": 1.91, "O217–Zn246": 1.91, "O222–Zn246": 1.96}, "broken_bonds_angstrom": {"Zn43–O87": 3.53, "Zn44–O89": 3.18}}]}}, {"charge": "−1", "formation_energy_eV": {"HSE06": 8.95, "HISS": 9.81, "r²SCAN": 7.89}, "in_HSE06": {"net_spin_moment_mu_B": 1, "atoms": [{"atom": "Zn246", "bonds_angstrom": {"O118": 1.894, "O99": 2.021, "O222": 2.042, "O217": 2.078, "O90": 2.253}, "iao_charge": 1.55}, {"atom": "O222", "bonds_angstrom": {"Zn59": 1.98, "Zn246": 2.042, "In29": 2.12}, "bond_angles_degrees": [115.8, 121.3, 122.7], "iao_charge": -0.71, "iao_charge_in_the_clean_stack": -0.99}, {"atom": "Ga8", "bonds_angstrom": {"O187": 1.803, "O103": 1.872, "O90": 1.885, "O87": 1.897}, "bond_angles_degrees": [79.4, 98.2, 110.5, 110.5, 130.4, 131.8], "iao_charge": 1.13, "iao_charge_in_the_clean_stack": 1.12}, {"atom": "O185", "bonds_angstrom": {"Si156": 1.645, "In23": 2.202, "In34": 2.314}, "bond_angles_degrees": [92.8, 95.8, 145.0], "iao_charge": -0.9, "iao_charge_in_the_clean_stack": -0.86}, {"atom": "In29", "bonds_angstrom": {"O213": 2.061, "O218": 2.105, "O222": 2.12, "O211": 2.16, "O115": 2.186}, "iao_charge": 1.29, "iao_charge_in_the_clean_stack": 1.27}, {"atom": "O119", "bonds_angstrom": {"Ga10": 1.793, "Zn59": 1.877, "In35": 2.315}, "bond_angles_degrees": [88.1, 132.4, 137.0], "iao_charge": -0.98, "iao_charge_in_the_clean_stack": -0.95}, {"atom": "O122", "bonds_angstrom": {"Ga12": 1.8, "Zn51": 1.984, "In35": 2.025}, "bond_angles_degrees": [95.5, 104.3, 137.3], "iao_charge": -0.96, "iao_charge_in_the_clean_stack": -0.93}, {"atom": "In39", "bonds_angstrom": {"O180": 2.05, "O228": 2.101, "O117": 2.102, "O92": 2.157, "O217": 2.376}, "iao_charge": 1.27, "iao_charge_in_the_clean_stack": 1.26}], "new_bonds_angstrom": {"Ga8–O90": 1.89, "In23–O185": 2.2, "In29–O211": 2.16, "In39–O217": 2.38, "Zn54–O108": 2.26, "O90–Zn246": 2.25, "O99–Zn246": 2.02, "O118–Zn246": 1.89, "O217–Zn246": 2.08, "O222–Zn246": 2.04}, "broken_bonds_angstrom": {"Ga8–O185": 3.15, "In29–O119": 3.81, "In29–O122": 3.31, "In39–O90": 3.48, "Zn54–O61": 2.77, "Zn59–O90": 3.48}, "largest_move_of_a_host_atom_angstrom": {"within 5 Å": 1.58, "beyond": 0.56}, "hirshfeld_spins": {"O222": 0.75, "O99": 0.17}, "hyperfine_couplings_MHz": [{"atom": "O222", "isotope": "O-17", "isotropic": -58.8, "principal_values": [-305.7, 62.6, 66.7]}, {"atom": "O99", "isotope": "O-17", "isotropic": -76.9, "principal_values": [-135.4, -48.0, -47.4]}, {"atom": "Zn59", "isotope": "Zn-67", "isotropic": -19.5, "principal_values": [-22.0, -19.2, -17.2]}, {"atom": "O119", "isotope": "O-17", "isotropic": -7.5, "principal_values": [-17.5, -2.6, -2.5]}], "localised_orbitals": [{"eV": 2.72, "spin": "down", "filling": 0.0, "share_on_the_near_atoms": 0.93, "largest_shares": {"O222": 0.69, "O99": 0.16}}], "included_correction_for_periodic_images_eV": 0.08, "near_atoms_angstrom": {"Zn246": [-0.31, -0.16, -0.03], "O217": [0.51, 1.75, -0.15], "O90": [1.62, -0.48, 1.09], "O118": [-0.14, -1.97, -0.55], "O222": [-0.98, -0.23, 1.9], "O99": [-2.33, 0.04, 0.01], "Si160": [0.15, 2.54, -1.53], "Si155": [2.95, 0.1, 0.36], "O126": [-0.64, 1.59, -2.59], "O132": [2.9, 0.18, -1.23], "Si153": [-0.12, -3.3, 0.27], "Zn59": [-0.57, 1.22, 3.19], "Ga8": [2.45, -2.11, 1.56], "Si154": [-3.49, 0.96, -0.58], "In39": [1.86, 2.97, 1.36], "In29": [-2.25, -1.85, 2.38], "O228": [3.37, 1.58, 0.93], "O213": [-1.21, -3.4, 1.51], "O103": [1.46, -3.56, 0.92], "O87": [3.92, -1.16, 0.83], "O71": [-3.49, 2.52, -0.11], "O117": [1.05, 2.61, 3.26], "O119": [0.12, 0.16, 4.57], "O180": [1.05, 4.59, 0.4], "O122": [0.41, -2.68, 4.15], "O218": [-2.82, -0.67, 4.03], "O211": [-4.19, -2.29, 1.53], "O187": [2.87, -2.78, 3.19], "In35": [1.82, -1.39, 4.83], "Zn51": [1.46, -4.21, 3.44], "O115": [-2.47, -3.41, 3.9], "O92": [3.2, 4.6, 1.84], "In34": [2.97, -5.19, 0.15], "Si156": [-4.63, -3.78, 1.0], "Ga10": [-0.59, -0.46, 6.09], "Ga12": [-0.9, -3.68, 4.86], "O185": [4.79, -4.18, 1.17], "In23": [5.14, 5.1, 2.5]}}, "change of HSE06's formation energy in a cell of twice the area, eV": -0.08, "higher_forms_without_the_electronic_search": {"r²SCAN": [{"eV_higher": 0.37, "net_spin_moment_mu_B": 1, "new_bonds_angstrom": {"In39–O217": 2.3, "Zn51–O103": 2.25, "O90–Zn246": 2.14, "O99–Zn246": 1.99, "O118–Zn246": 1.93, "O217–Zn246": 2.06, "O222–Zn246": 1.99}, "broken_bonds_angstrom": {"Zn59–O90": 2.73}}, {"eV_higher": 0.41, "net_spin_moment_mu_B": 1, "new_bonds_angstrom": {"In39–O217": 2.22, "Zn51–O213": 2.06, "O90–Zn246": 2.03, "O99–Zn246": 2.0, "O118–Zn246": 1.93, "O217–Zn246": 2.13, "O222–Zn246": 2.02}, "broken_bonds_angstrom": {"In39–O90": 2.81, "Zn51–O106": 2.85, "Zn59–O90": 2.89}}, {"eV_higher": 0.63, "net_spin_moment_mu_B": 1, "new_bonds_angstrom": {"Zn43–O99": 2.1, "O99–Zn246": 1.98, "O118–Zn246": 1.9, "O217–Zn246": 1.9, "O222–Zn246": 1.97}, "broken_bonds_angstrom": {"Zn43–O87": 3.41, "Zn44–O89": 3.12}}, {"eV_higher": 0.88, "net_spin_moment_mu_B": 1, "new_bonds_angstrom": {"Ga8–O118": 1.93, "In39–O217": 2.39, "Zn51–O103": 1.93, "O90–Zn246": 2.01, "O99–Zn246": 1.89, "O217–Zn246": 1.92, "O222–Zn246": 1.89}, "broken_bonds_angstrom": {"Zn51–O201": 2.6, "Zn59–O90": 2.89}}]}}, {"charge": "−2", "formation_energy_eV": {"HSE06": 10.6, "HISS": 12.0, "r²SCAN": 8.84}, "in_HSE06": {"net_spin_moment_mu_B": 0, "atoms": [{"atom": "Zn246", "bonds_angstrom": {"O118": 1.926, "O222": 1.933, "O99": 1.949, "O217": 2.204}, "bond_angles_degrees": [90.5, 103.7, 105.4, 105.8, 106.9, 135.5], "iao_charge": 1.54}, {"atom": "Ga8", "bonds_angstrom": {"O187": 1.812, "O90": 1.859, "O103": 1.887, "O87": 1.92}, "bond_angles_degrees": [79.4, 96.2, 109.8, 112.3, 130.5, 133.4], "iao_charge": 1.13, "iao_charge_in_the_clean_stack": 1.12}, {"atom": "O185", "bonds_angstrom": {"Si156": 1.649, "In23": 2.204, "In34": 2.328}, "bond_angles_degrees": [92.4, 95.7, 144.7], "iao_charge": -0.91, "iao_charge_in_the_clean_stack": -0.86}, {"atom": "In29", "bonds_angstrom": {"O222": 1.985, "O213": 2.104, "O218": 2.161, "O115": 2.182, "O211": 2.213}, "iao_charge": 1.25, "iao_charge_in_the_clean_stack": 1.27}, {"atom": "O119", "bonds_angstrom": {"Ga10": 1.791, "Zn59": 1.896, "In35": 2.305}, "bond_angles_degrees": [88.4, 129.0, 129.5], "iao_charge": -0.97, "iao_charge_in_the_clean_stack": -0.95}, {"atom": "O122", "bonds_angstrom": {"Ga12": 1.796, "Zn51": 1.983, "In35": 2.023}, "bond_angles_degrees": [95.4, 105.2, 142.1], "iao_charge": -0.96, "iao_charge_in_the_clean_stack": -0.93}, {"atom": "In39", "bonds_angstrom": {"O180": 2.055, "O117": 2.097, "O228": 2.102, "O92": 2.189, "O217": 2.335}, "iao_charge": 1.27, "iao_charge_in_the_clean_stack": 1.26}, {"atom": "O90", "bonds_angstrom": {"Si155": 1.615, "Ga8": 1.859}, "bond_angles_degrees": [94.4], "iao_charge": -0.91, "iao_charge_in_the_clean_stack": -0.99}], "new_bonds_angstrom": {"Ga6–O213": 2.07, "Ga8–O90": 1.86, "In23–O185": 2.2, "In29–O211": 2.21, "In39–O217": 2.33, "Zn54–O108": 2.27, "O99–Zn246": 1.95, "O118–Zn246": 1.93, "O217–Zn246": 2.2, "O222–Zn246": 1.93}, "broken_bonds_angstrom": {"Ga8–O185": 3.16, "In29–O119": 3.89, "In29–O122": 3.29, "In39–O90": 3.43, "Zn54–O61": 2.8, "Zn59–O90": 3.41}, "largest_move_of_a_host_atom_angstrom": {"within 5 Å": 1.59, "beyond": 0.58}, "localised_orbitals": [{"eV": 1.09, "spin": "both", "filling": 1.0, "share_on_the_near_atoms": 0.86, "largest_shares": {"O222": 0.43, "O99": 0.24}}], "included_correction_for_periodic_images_eV": 0.26, "near_atoms_angstrom": {"Zn246": [-0.48, -0.21, 0.1], "O217": [0.51, 1.74, -0.14], "O90": [1.67, -0.49, 1.06], "O118": [-0.14, -2.01, -0.48], "O222": [-0.87, -0.41, 1.99], "O99": [-2.37, 0.11, -0.27], "Si160": [0.14, 2.51, -1.52], "Si155": [3.0, 0.09, 0.35], "O126": [-0.67, 1.62, -2.63], "O132": [2.97, 0.23, -1.24], "Zn59": [-0.56, 1.02, 3.14], "Si153": [-0.13, -3.35, 0.32], "Ga8": [2.46, -2.1, 1.56], "In39": [1.85, 2.92, 1.36], "In29": [-2.17, -1.85, 2.44], "Si154": [-3.54, 1.01, -0.77], "O228": [3.4, 1.57, 0.94], "O103": [1.46, -3.6, 1.01], "O213": [-1.22, -3.5, 1.54], "O87": [3.98, -1.17, 0.82], "O117": [1.07, 2.61, 3.28], "O71": [-3.56, 2.56, -0.23], "O119": [0.22, 0.25, 4.69], "O180": [1.07, 4.57, 0.41], "O211": [-4.14, -2.3, 1.55], "O218": [-2.77, -0.64, 4.14], "O122": [0.44, -2.7, 4.25], "O187": [2.88, -2.74, 3.21], "In35": [1.84, -1.38, 4.86], "Zn51": [1.46, -4.19, 3.43], "O115": [-2.46, -3.41, 3.94], "O92": [3.24, 4.54, 1.83], "In34": [2.97, -5.21, 0.19], "Si156": [-4.61, -3.78, 1.02], "Ga10": [-0.58, -0.47, 6.12], "Ga12": [-0.9, -3.73, 4.87], "O185": [4.8, -4.19, 1.21], "In23": [5.17, 5.07, 2.5]}}, "change of HSE06's formation energy in a cell of twice the area, eV": -0.15, "higher_forms_without_the_electronic_search": {"HSE06": [{"eV_higher": 0.04, "net_spin_moment_mu_B": 0, "new_bonds_angstrom": {"Ga6–O213": 2.08, "Ga10–O218": 2.09, "Zn43–O99": 2.05, "Zn43–O222": 2.23, "Zn51–O103": 2.29, "O99–Zn246": 1.97, "O118–Zn246": 1.93, "O217–Zn246": 1.93, "O222–Zn246": 2.08}, "broken_bonds_angstrom": {"Ga4–O79": 2.51, "Zn43–O87": 3.92}}], "r²SCAN": [{"eV_higher": 0.28, "net_spin_moment_mu_B": 0, "new_bonds_angstrom": {"Ga10–O218": 2.17, "Zn51–O103": 2.19, "Zn54–O108": 2.24, "O99–Zn246": 1.91, "O118–Zn246": 1.95, "O217–Zn246": 1.95, "O222–Zn246": 2.0}, "broken_bonds_angstrom": {"In29–O119": 3.15, "Zn44–O89": 2.62, "Zn54–O61": 2.74}}, {"eV_higher": 0.33, "net_spin_moment_mu_B": 0, "new_bonds_angstrom": {"Ga10–O218": 2.24, "In39–O217": 2.4, "Zn51–O103": 2.21, "Zn54–O108": 2.23, "O99–Zn246": 1.91, "O118–Zn246": 1.95, "O217–Zn246": 2.08, "O222–Zn246": 1.98}, "broken_bonds_angstrom": {"In29–O119": 2.97, "Zn54–O61": 2.74, "Zn59–O90": 2.53}}, {"eV_higher": 0.7, "net_spin_moment_mu_B": 0, "new_bonds_angstrom": {"Ga8–O118": 1.92, "Zn51–O103": 1.93, "O99–Zn246": 1.85, "O217–Zn246": 1.87, "O222–Zn246": 1.86}, "broken_bonds_angstrom": {"Zn44–O89": 2.77, "Zn51–O201": 2.69}}]}}], "to_add_to_HSE06's_formation_energies_eV": {"with Si from amorphous SiO₂ that is in equilibrium with the element O": -8.58}, "charges_tried_and_not_held": {"r²SCAN": {"+4": "a hole lay in the stack's own filled states, wholly or in part", "+3": "a hole lay in the stack's own filled states, wholly or in part", "+2": "a hole lay in the stack's own filled states, wholly or in part", "+1": "the charge or a change of bonds went elsewhere in the stack"}}, "agreement_of_the_functionals": {"formation_energies_of_one_sign": "3 of 3"}, "run_times": ["r²SCAN relaxation in our DFT code, 21 runs (245 atoms): 102 to 3,781 s each on 16 vCPUs (AMD EPYC, AMD EPYC 9755, Intel Xeon, Intel Xeon 6975P-C).", "search of the defect's forms with the learned potential PET-MAD, 2 runs (245 atoms): 278 to 391 s each on 16 vCPUs (AMD EPYC).", "r²SCAN single point with a search for lower states in our DFT code (245 atoms): 126 s on 16 vCPUs (AMD EPYC).", "r²SCAN rough single points on the proposed forms in our DFT code, 5 runs (245 atoms): 106 to 197 s each on 16 vCPUs (AMD EPYC, AMD EPYC 9755, Intel Xeon 6975P-C).", "relaxations with a learned potential, and not DFT, 6 runs (245 atoms): 5 to 21 s each on one shared H100.", "r²SCAN single point with a search for lower states in our DFT code, 6 runs (245 atoms): 12 to 29 s each on one H100.", "r²SCAN relaxation in our DFT code, 32 runs (245 atoms): 13 to 50 s each on one H100.", "HSE06 relaxation in our DFT code (245 atoms): 22 s on one H200.", "HSE06 single point with a search for lower states in our DFT code (245 atoms): 39 s on one H200.", "HSE06 relaxation in our DFT code, 8 runs (245 to 490 atoms): 18 to 52 s each on one H100.", "HSE06 single point with a search for lower states in our DFT code, 5 runs (245 atoms): 36 to 126 s each on one H100.", "HISS single point with a search for lower states in our DFT code, 3 runs (245 atoms): 50 to 66 s each on one H100.", "HISS single point with a search for lower states in our DFT code (245 atoms): 61 s on one H200.", "TASK single point with a search for lower states in our DFT code, 3 runs (245 atoms): 13 to 15 s each on one H100.", "TASK single point with a search for lower states in our DFT code (245 atoms): 119 s on 16 vCPUs (AMD EPYC).", "HSE06 relaxation in our DFT code (490 atoms): 2,945 s on 60 vCPUs (AMD EPYC)."]}